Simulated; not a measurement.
{"formula": "YAuSi2", "space_group": "P2_1/m", "property": "relaxed structure and formation energy", "method": {"name": "r²SCAN", "program": "our DFT code", "known_error": "On alloys and other crystals with few anions or none in our tests, it missed measured formation enthalpies by 0.05 eV per atom and volumes by 1.5% on average. Its competing phases and elements may have used any of our builds. Put on one zero, their energies agreed within 0.13 meV per atom in nine of ten, but about one magnetic run in fifty ended in another state."}, "notes": ["A learned potential took the relaxation's first steps, and DFT finished it. No distortion of lower symmetry was looked for, except any that an order of spins or orbitals brings, so the crystal may be unstable against one.", "The values with spin–orbit coupling rest on a further run, with no atom moved. All the others leave it out. In our tests on six compounds, our DFT code and VASP differed by 0.01 eV per atom on average in the coupling's effect on the formation energy.", "The hull is built from a list of measured and predicted phases of these elements, in the same method. Most of those were relaxed by a learned potential and then loosely by DFT, which in a few left the potential's cell as it was.", "In our tests the cohesive energies of 22 transition metals missed by 0.4 eV per atom on average, and a compound carries its elements' errors in proportion.", "The states at the Fermi level are averaged over about 0.1 eV.", "A label such as Si1 counts that element's sites, in the structure's order.", "The formation energy is relative to hcp Y (ferromagnetic in r²SCAN, unlike the real metal; the moments lower that metal by about 40 meV per Y atom), fcc Au and diamond Si.", "Our list of phases has no other structure of this formula, so none was compared."], "structure": {"cell": {"a": 4.139, "b": 4.095, "c": 9.071, "beta": 100.05}, "sites": [["Y", "2e", 0.0637, 0.25, 0.1863], ["Au", "2e", 0.3992, 0.25, 0.6673], ["Si", "2e", 0.4871, 0.25, 0.9364], ["Si", "2e", 0.8135, 0.25, 0.5016]], "relaxed_in": "r²SCAN", "before_relaxation": {"source": "a calculated one from the Alexandria database", "space_group": "P2_1/m", "cell": {"a": 4.146, "b": 4.105, "c": 9.159, "beta": 99.67}, "sites": [["Y", "2e", 0.0616, 0.25, 0.184], ["Au", "2e", 0.4028, 0.25, 0.6684], ["Si", "2e", 0.4836, 0.25, 0.9365], ["Si", "2e", 0.8143, 0.25, 0.5003]]}}, "values": {"formation_energy_eV_per_atom": -0.599, "energy_above_hull_meV_per_atom": 95, "cohesive_energy_eV_per_atom": 4.82, "band_gap_eV": 0.0, "states_at_fermi_level_per_eV_per_atom": 0.16, "unenhanced_sommerfeld_coefficient_mJ_per_K2_per_mol_of_atoms": 0.37, "density_g_per_cm3": 7.5, "volume_Å3_per_atom": 18.92, "magnetic_order": "none", "formation_energy_with_spin_orbit_eV_per_atom": -0.621, "band_gap_with_spin_orbit_eV": 0.0, "states_at_fermi_level_with_spin_orbit_per_eV_per_atom": 0.16, "dimensions_of_bonding": 3, "is_polar": false, "nearest_neighbours_Å": {"Si–Si": 2.34, "Au–Si": 2.41, "Y–Si": 2.99}, "neighbours": {"Y": "9 Si at 2.99 to 3.46 Å and 4 Au (2 at 3.14 and 2 at 3.24 Å) [1 more Si at 3.84 Å]", "Au": "5 Si (1 at 2.41, 1 at 2.47 and 3 at 2.62 Å) and 4 Y (2 at 3.14 and 2 at 3.24 Å)", "Si1": "2 Si at 2.34 Å, 1 Au at 2.41 Å and 6 Y (1 at 2.99, 3 at 3.10 and 2 at 3.12 Å)", "Si2": "4 Au (1 at 2.47 and 3 at 2.62 Å), 2 Si at 2.57 Å and 3 Y (1 at 3.21 and 2 at 3.46 Å) [2 more Si at 3.30 Å]"}, "shortest_distances_of_other_pairs_Å": {"Au–Au": 3.87, "Y–Y": 3.91}, "lowest_mixture_of_other_formulas": [{"formula": "Y3Au4Si4", "space_group": "Immm", "share_of_atoms": 0.458, "formation_energy_eV_per_atom": -0.793, "structure_is_from": "OQMD"}, {"formula": "Y3Au2Si4", "space_group": "C2/m", "share_of_atoms": 0.375, "formation_energy_eV_per_atom": -0.88, "structure_is_from": "OQMD"}, {"formula": "Si", "share_of_atoms": 0.167}], "energy_above_that_mixture_meV_per_atom": 95}, "notes_on_the_results": {"notes": ["No lower state came from starting with parallel spins.", "Its electrons could fill whole bands, but these overlap the next by at least 0.72 eV."]}, "run_times": {"relaxation_and_ground_state": ["The learned potential PET-MAD, first guess at the structure, which DFT may not use (8 atoms): 13 s on 4 vCPUs (AMD EPYC).", "Our DFT code, r²SCAN single point, 4 runs (8 atoms): from 10 s (210 k-points, light settings) to 23 s (210 k-points, spin-polarised, light settings) on 4 vCPUs (Intel Xeon), summing to 70 s.", "Our DFT code, r²SCAN single point (8 atoms, 576 k-points): 7 s on 16 vCPUs (Intel Xeon).", "Our DFT code, r²SCAN relaxation (8 atoms, 252 k-points, 9 steps): 14 s on 16 vCPUs (AMD EPYC).", "Our DFT code, r²SCAN single point with band energies (8 atoms, 320 k-points, bands at 407 k-points): 8 s on 16 vCPUs (AMD EPYC).", "Our DFT code, r²SCAN single point with density of states (8 atoms, 147 k-points, 1,176-point k-mesh for the density of states): 7 s on 16 vCPUs (Intel Xeon).", "Our DFT code, r²SCAN+SOC single point with density of states (8 atoms, 147 k-points, 1,176-point k-mesh for the density of states): 23 s on 16 vCPUs (AMD EPYC).", "Together these used 21 vCPU-minutes."]}}